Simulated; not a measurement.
{"formula": "YMg2S3", "space_group": "P-3m1", "property": "orbital make-up of the electronic states", "method": {"name": "r²SCAN, with Löwdin's projections of the states", "program": "our DFT code", "known_error": "In our tests on 61 crystals, our DFT code and VASP agreed within 0.05 eV on a centre and 1 point on a share nine times in ten, but another choice of orbitals often changes a share by 10 to 60% of itself, and typically moves a centre by 0.1 eV, or by 0.3 for an early metal's d and 0.7 for a metal's p."}, "notes": ["Our DFT code projects the states on free atoms' orbitals, made orthogonal by Löwdin's method, and our own script averages over energy, so counts and shares are approximate.", "A shell's centre is the mean energy of the middle 80% of its filled states, over all its element's atoms, and its marks are the means around their 10% and 90% points. Its count includes its share of the bonds, so a formally empty shell has one too.", "Energies are from the Fermi level, and states are counted down to −17 eV. A shell may have gaps between its marks, so its centre is a mean and needn't be a level. Weight in a distant band can pull a mark far out, and the centre too.", "Densities of states are of both spins, and are converged to about 5%, except beside narrow peaks and in dips. Those at the Fermi level are averaged over about 0.1 eV, so beside a steep edge they take in its tail.", "The rest of the states lies in shells that aren't named, such as most elements' outer s, or in no orbital, as between the atoms. Most metals' empty p shells aren't projected on, so their neighbours' counts and shares take in part of that weight.", "The d shell of Y is wide enough to take in part of the neighbours' states, so its weight in the filled states and at the Fermi level can be too high."], "structure": {"cell": {"a": 3.723, "c": 9.428}, "sites": [["Y", "1a", 0, 0, 0], ["Mg", "2d", "1/3", "2/3", 0.3414], ["S", "1b", 0, 0, 0.5], ["S", "2d", "1/3", "2/3", 0.8143]], "relaxed_in": "r²SCAN", "starting_structure": "a calculated one from the Open Quantum Materials Database"}, "values": {"filled_shells": {"Y 4d": {"electrons_per_atom": 2.2, "centre_eV": null, "lower_mark_eV": null, "upper_mark_eV": -0.2}, "S 3p": {"electrons_per_atom": 5.2, "centre_eV": -5.31, "lower_mark_eV": -7.1, "upper_mark_eV": -4.0}}, "states_at_the_fermi_level_per_eV_per_atom": 0.21, "mean_states_per_eV_per_atom_in_ranges_from_the_fermi_level": {"−1.5 to 0 eV": 0.11, "−0.3 to 0 eV": 0.2, "0 to 0.3 eV": 0.29, "0 to 1.5 eV": 0.32}, "shares_at_the_fermi_level_percent": {"Y 4d": 77, "S 3p": 10, "the rest": 12}, "states_at_the_fermi_level_per_eV_per_atom_of_its_element": {"Y 4d": 0.96, "S 3p": 0.043}}, "ground_state": {"method": "r²SCAN", "program": "our DFT code", "energy_above_hull_meV_per_atom": 74, "magnetic_order": "none"}, "notes_on_the_results": {"notes": ["Part of Y 4d lies far down, among the s bands, which pull its lower mark down to −12.4 eV, and can pull its centre too, which comes out at −4.26 eV, so neither is given as a value.", "Within 1.5 eV of the Fermi level the density of states, per eV and atom and averaged over about 0.1 eV, is highest (0.49) at +1.40 eV. Unaveraged, it is under 0.002, as in a gap or a very light band, from about −3.33 to −1.08 eV."]}, "run_times": {"this_property": ["Our DFT code, r²SCAN single point with density of states (6 atoms, 484 k-points, 2,800-point k-mesh for the density of states): 7 s on 16 vCPUs (AMD EPYC)."]}}